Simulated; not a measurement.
{"formula": "MgBeS2", "space_group": "P-4m2", "property": "spin–orbit splittings at the band edges", "method": {"name": "r²SCAN with spin–orbit coupling", "program": "dft", "known_error": "In our tests on 11 semiconductors with no atom heavier than tellurium, r²SCAN's split-off energies were typically 5% under the measured ones (in Carrier and Wei, arXiv:cond-mat/0403409), while its gaps are usually too narrow, and its spin splittings have had only one test against measurement (Sakano et al., arXiv:1205.3005)."}, "notes": ["The bands, and so the gap, were made self-consistent with spin–orbit coupling, with no atom moved.", "The remaining notes are on the crystal's structure and ground state.", "The gap in r²SCAN is typically 20 to 30% too narrow, by our tests."], "structure": {"cell": {"a": 3.669, "c": 5.435}, "sites": [["Mg", "1a", 0, 0, 0], ["Be", "1c", 0.5, 0.5, 0.5], ["S", "2g", 0, 0.5, 0.2881]], "relaxed_in": "r²SCAN", "starting_structure": "a calculated one from the Alexandria database"}, "values": {"r²SCAN_gap_without_the_coupling_eV": 3.73, "r²SCAN_gap_with_the_coupling_eV": 3.7, "valence_top_at": "Γ", "conduction_bottom_at": "Γ", "valence_spin_splitting_meV": 0, "valence_spin_splitting_coefficient_α_eV_Å": "under 0.05", "conduction_spin_splitting_meV": 0, "conduction_spin_splitting_coefficient_α_eV_Å": "under 0.05"}, "ground_state": {"method": "r²SCAN", "program": "dft", "energy_above_hull_meV_per_atom": 104, "magnetic_order": "none"}, "notes_on_the_results": {"notes": ["Without the coupling, neither edge is a threefold level that lies clear of the other bands, so no split-off energy is given.", "Spins at the valence edge: the band's two branches lie within 1 meV of each other. Near Γ they have no splitting that is linear in k, or one with a coefficient under 0.05 eV Å.", "Spins at the conduction edge: the band's two branches lie within 1 meV of each other. Near Γ they have no splitting that is linear in k, or one with a coefficient under 0.05 eV Å."]}, "run_times": {"this_property": ["r²SCAN+SOC single point with band energies (4 atoms, 108 k-points, with a search for the band edges over many further k-points): 14 s on 4 vCPUs (AMD EPYC)."]}}